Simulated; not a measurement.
{"formula": "Ta5B6", "space_group": "Cmmm", "property": "dilute substitutional solute", "of": {"solute": "O", "on_the_site_of": "B"}, "method": {"name": "r²SCAN supercell, relaxed in a fixed cell and corrected for its strain", "program": "dft", "known_error": "In pure non-magnetic metals, plain r²SCAN missed 22 measured heats of solution by 0.13 eV on average and up to 0.5, 32 changes of volume by 0.6 Å³ and up to 3.8, with transition metals' the worst, and 18 bindings with a vacancy by 0.07 eV and up to 0.2, and all three heats at saturation were 0.3 to 0.7 eV too high; no compound was checked."}, "notes": ["One atom of O took the place of one of B in a supercell of 99 atoms that repeats every 9.4 Å, and the atoms were relaxed in the fixed cell. Each of three unlike sites was calculated.", "An element's sites are numbered in the order in which the structure lists them.", "The values leave out spin–orbit coupling."], "structure": {"cell": {"a": 3.142, "b": 22.657, "c": 3.288}, "sites": [["Ta", "2a", 0, 0, 0], ["Ta", "4i", 0, 0.3857, 0], ["Ta", "4j", 0, 0.1943, 0.5], ["B", "4i", 0, 0.2733, 0], ["B", "4j", 0, 0.0825, 0.5], ["B", "4j", 0, 0.4604, 0.5]], "relaxed_in": "r²SCAN", "starting_structure": "a measured one from the Crystallography Open Database"}, "values": {"replaces": "B", "site": ["B", "4j", 0, 0.0825, 0.5], "heat_of_solution_from_its_element_eV": -0.41, "chemical_potential_of_the_replaced_atom_for_that_heat_from_its_element_eV": -0.49, "heat_of_solution_at_saturation_eV": 3.55, "change_of_volume_Å3_per_solute_atom": 3.0}, "ground_state": {"method": "r²SCAN", "program": "dft", "energy_above_hull_meV_per_atom": 0, "magnetic_order": "none"}, "notes_on_the_results": {"notes": ["Its heat of solution on B2 is −0.41 eV, counted from O₂ molecules, so dissolving it gives off heat. That is for the growth of the host that favours the solute most, with a chemical potential, counted from the element at 0 K, of −0.49 eV for B, in equilibrium with solid TaB from the Materials Project. The heat would be −0.28 eV on B1 and 0.90 eV on B3. At saturation the heat on B2 is 3.55 eV, with chemical potentials, counted from the elements at 0 K, of −3.95 eV for O and −0.49 eV for B, in equilibrium with solid TaB from the Materials Project and solid TaBO₄ from the Materials Project. The higher the heat at saturation, the less dissolves there. The other elements' sites weren't calculated, and may be cheaper.", "With the O on B2, relaxing moves the nearest atoms: 2 B by 0.10 Å outwards. The O ends 0.84 Å off the site, and as nearest neighbours has 5 Ta at 1.93 to 2.23 Å. By the cell's stress and the host's bulk modulus, each atom of O would swell the crystal by 3.0 Å³, or 28% of a mean atom's volume. This state has no moments, and no run started with one on the solute.", "On B1 the O would change the volume by +2.9 Å³, ends 0.83 Å off the site, and has 5 Ta at 1.94 to 2.23 Å. On B3 it would change the volume by +4.3 Å³, ends 0.82 Å off the site, and has 1 B at 1.40 Å.", "No site between the atoms was calculated. Each cell was relaxed again after the O had been pushed 0.3 Å off its place, so that no symmetry could hold it. That lowered the cell's energy by 1.56 eV for the lone O on B3, and the results above are for that form. A lower form may still have been missed. Zero-point motion and the entropy of vibrations are left out."]}, "run_times": {"this_property": ["Choice of a supercell: 3 s on 16 vCPUs (AMD EPYC).", "r²SCAN single point, 11 runs: from 28 s (11 atoms, 1,296 k-points) to 3.4 min (99 atoms, 144 k-points) on 16 vCPUs (AMD EPYC), summing to 20 min.", "r²SCAN relaxation in a fixed cell, 10 runs (99 atoms, 3×3×3 k-mesh): from 31 s (4 steps) to 2.4 min (7 steps) on 16 vCPUs (AMD EPYC), summing to 15 min.", "Together these used 9.1 vCPU-hours.", "Its runs, timed or not, include those on the perfect crystal, but not any shared ones behind its elements' energies and its competing phases."]}}